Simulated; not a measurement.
{"formula": "Ti5CoNi4", "space_group": "P4/mmm", "property": "plasma frequency and Fermi velocity", "method": {"name": "r²SCAN", "program": "The DFT code and BoltzTraP2 26.3.1", "known_error": "In our tests on 28 metals, its plasma frequencies missed the measured ones by 13% in the median and were mostly too high, most of all in the magnets Fe and FeSn, at 1.7 and 2.6 times the measured."}, "notes": ["BoltzTraP2 interpolated the bands from 952 irreducible k-points. The sums over the Fermi surface are at 300 K, without spin–orbit coupling. The plasma frequency is Drude's, unscreened. All electrons are taken to have one mean free path λ, which isn't calculated. Correlations that make electrons heavier are left out.", "These are the figures of the magnetic order that is given, and can change much with that order.", "The remaining notes are on the crystal's structure and ground state.", "r²SCAN puts the magnetic metals Cr, Fe and Co too low in energy beside many of their compounds, so one that has been made can seem unstable, most of all where that element is among its competing phases.", "r²SCAN can give a metal moments that are too large, or that the real one lacks, and can choose the wrong order."], "caution": "The crystal's structure or ground state is in some doubt; see the notes after the results.", "structure": {"cell": {"a": 2.944, "c": 15.496}, "sites": [["Ti", "1a", 0, 0, 0], ["Ti", "2g", 0, 0, 0.2012], ["Ti", "2g", 0, 0, 0.4021], ["Co", "1d", 0.5, 0.5, 0.5], ["Ni", "2h", 0.5, 0.5, 0.0908], ["Ni", "2h", 0.5, 0.5, 0.3113]], "relaxed_in": "r²SCAN", "starting_structure": "a calculated one from the Alexandria database"}, "values": {"plasma_frequency_eV": 4.35, "rms_fermi_velocity_1e5_m_per_s": 3.33, "resistivity_times_mean_free_path_1e-16_ohm_m2": 9.29, "lowest_plasma_frequency_eV": 2.69, "highest_plasma_frequency_eV": 4.97, "resistivity_times_mean_free_path_along_best_axis_1e-16_ohm_m2": 7.21, "resistivity_times_mean_free_path_along_worst_axis_1e-16_ohm_m2": 22.0, "spin_polarisation_of_current_percent": -18}, "ground_state": {"method": "r²SCAN", "program": "dft", "energy_above_hull_meV_per_atom": 55, "magnetic_order": "ferrimagnetic", "kind_of_order_is_decided_in_this_method": false}, "notes_on_the_results": {"notes": ["The plasma frequency is 4.97 eV in the ab plane and 2.69 along c, with a root mean square of 4.35.", "The resistivity times λ is 7.21 × 10⁻¹⁶ Ω m² in the ab plane and 22.0 along c, with a harmonic mean of 9.29.", "The mean plasma frequency is 2.78 eV for the majority spin and 3.34 eV for the minority spin, which add in squares. In these sums the two spins have 0.37 and 0.51 states per eV and atom, with root-mean-square velocities of 3.29 and 3.36 × 10⁵ m/s. With one relaxation time, the current's spin polarisation is 18%, in favour of the minority spin.", "The remaining notes are on the crystal's structure and ground state.", "The magnetic order is undecided, since the lowest states are too close to rank with confidence."]}, "run_times": {"this_property": ["r²SCAN single point with band energies, 8 runs (10 atoms, 676 k-points, spin-polarised): from 20 s (bands at 156 k-points) to 34 s (bands at 387 k-points) on 16 vCPUs (AMD EPYC), summing to 3.7 min.", "BoltzTraP2, band interpolation and Boltzmann transport, 4 runs (10 atoms): from 6 s (18 bands, 70 irreducible k-points) to 12 s (19 bands, 952 irreducible k-points) on 4 vCPUs (Intel Xeon), summing to 32 s.", "Together these used 61 vCPU-minutes."]}}